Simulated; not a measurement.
{"formula": "NbV4N2", "space_group": "C2/m", "property": "relaxed structure and formation energy", "method": {"name": "r²SCAN", "program": "dft", "known_error": "On compounds other than oxides and halides in our tests, it missed measured formation enthalpies by 0.06 eV per atom and volumes by 1.6% on average. Its competing phases and elements may have used any of our builds. Put on one zero, their energies agreed within 0.13 meV per atom in nine of ten, but about one magnetic run in fifty ended in another state."}, "notes": ["A learned potential took the relaxation's first steps, and DFT finished it. No distortion of lower symmetry was looked for, except any that an order of spins or orbitals brings, so the crystal may be unstable against one.", "The hull is built from a list of measured and predicted phases of these elements, in the same method. Most of those were relaxed by a learned potential and then loosely by DFT, which in a few left the potential's cell as it was.", "In our tests the cohesive energies of 22 transition metals missed by 0.4 eV per atom on average, and a compound carries its elements' errors in proportion.", "The states at the Fermi level are averaged over about 0.1 eV.", "A label such as V1 counts that element's sites, in the structure's order.", "The formation energy is relative to bcc Nb, bcc V and N₂ molecules.", "Our list of phases has no other structure of this formula, so none was compared."], "values": {"formation_energy_eV_per_atom": -0.849, "energy_above_hull_meV_per_atom": 96, "cohesive_energy_eV_per_atom": 5.81, "band_gap_eV": 0.0, "states_at_fermi_level_per_eV_per_atom": 0.69, "unenhanced_sommerfeld_coefficient_mJ_per_K2_per_mol_of_atoms": 1.62, "density_g_per_cm3": 6.66, "volume_Å3_per_atom": 11.56, "magnetic_order": "none", "dimensions_of_bonding": 3, "is_polar": false, "nearest_neighbours_Å": {"V–N": 1.97, "Nb–V": 2.77}, "neighbours": {"Nb": "6 V (4 at 2.77 and 2 at 3.28 Å) and 6 Nb (4 at 2.86 and 2 at 2.91 Å)", "V1": "3 N (1 at 1.97 and 2 at 2.01 Å) and 12 V at 2.71 to 2.91 Å", "V2": "3 N (1 at 1.98 and 2 at 2.01 Å), 3 Nb (2 at 2.77 and 1 at 3.28 Å) and 9 V at 2.77 to 2.91 Å", "N": "6 V (1 at 1.97, 1 at 1.98 and 4 at 2.01 Å) [NV₆ octahedron]"}, "lowest_mixture_of_other_formulas": [{"formula": "V2N", "space_group": "P-31m", "share_of_atoms": 0.696, "formation_energy_eV_per_atom": -1.094, "structure_is_from": "the Materials Project"}, {"formula": "Nb3V3N", "space_group": "Fd-3m", "share_of_atoms": 0.25, "formation_energy_eV_per_atom": -0.509, "structure_is_from": "Alexandria"}, {"formula": "Nb2N", "space_group": "P-31m", "share_of_atoms": 0.054, "formation_energy_eV_per_atom": -1.052, "structure_is_from": "the Materials Project"}], "energy_above_that_mixture_meV_per_atom": 96}, "structure": {"cell": {"a": 4.923, "b": 2.908, "c": 11.475, "beta": 99.79}, "sites": [["Nb", "2a", 0, 0, 0], ["V", "4i", 0.2859, 0, 0.4041], ["V", "4i", 0.4536, 0, 0.7922], ["N", "4i", 0.0834, 0, 0.6936]], "relaxed_in": "r²SCAN", "before_relaxation": {"source": "a calculated one from the Alexandria database", "space_group": "C2/m", "cell": {"a": 4.968, "b": 2.926, "c": 11.562, "beta": 100.43}, "sites": [["Nb", "2a", 0, 0, 0], ["V", "4i", 0.2877, 0, 0.4035], ["V", "4i", 0.4583, 0, 0.7916], ["N", "4i", 0.0855, 0, 0.6938]]}}, "notes_on_the_results": {"notes": ["Through its 3 N, each V shares edges with 3 V, and corners with 9 V (V–N–V 92 to 180°). That count leaves out Nb.", "No lower state came from starting with parallel or opposed spins."]}, "run_times": {"relaxation_and_ground_state": ["The learned potential PET-OMat, first guess at the structure, which DFT may not use (7 atoms): 14 s on 4 vCPUs (Intel Xeon).", "r²SCAN single point, 11 runs (7 atoms): from 7 s (432 k-points, light settings) to 42 s (384 k-points, spin-polarised, light settings) on 4 vCPUs, summing to 3.3 min.", "r²SCAN single point, 7 runs: from 8 s (14 atoms, 240 k-points, spin-polarised, light settings) to 19 s (14 atoms, 192 k-points, spin-polarised, light settings) on 16 vCPUs, summing to 83 s.", "r²SCAN relaxation, 2 runs (7 atoms, 7 steps): 7 s (507 k-points) and 33 s (1,156 k-points) on 16 vCPUs.", "r²SCAN single point with band energies (7 atoms, 588 k-points, bands at 730 k-points): 10 s on 16 vCPUs (AMD EPYC).", "Together these used 50 vCPU-minutes."]}}